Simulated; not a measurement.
{"formula": "Sc2(SO4)3", "space_group": "R-3c", "property": "surface energy and band edges", "of": {"face": "(1 0 -1 4)", "termination": "ScO2, with O at 0.38 Å beneath it as cut"}, "method": {"name": "r²SCAN on a slab, with HSE06 for the band edges that are marked so", "program": "dft", "known_error": "In our tests on ten faces, ionisation energies were on average 0.4 eV off in HSE06 and 0.8 in r²SCAN, and up to 1.1 and 1.7 too low (MgO), and seven faces' affinities 0.3 and 0.4 eV off on average, and up to 0.9 and 1.2; the surface energy is untested."}, "notes": ["The band edges are the crystal's own, and leave out the face's states in the gap.", "The cut breaks 7.2 Sc–O (2.07 Å) bonds per nm², for the two new faces together.", "The slab is bare and stoichiometric. A learned potential (PET-OMat) chose its cut and starting positions, from which r²SCAN relaxed it, with its middle held. A reconstruction may have been missed.", "The remaining notes are on the crystal's structure and ground state.", "The gap in r²SCAN is typically 20 to 30% too narrow, by our tests."], "structure": {"cell": {"a": 8.791, "c": 22.628}, "sites": [["Sc", "12c", 0, 0, 0.1438], ["S", "18e", 0.2865, 0, 0.25], ["O", "36f", 0.0284, 0.206, 0.9084], ["O", "36f", 0.0286, 0.2055, 0.1974]], "relaxed_in": "r²SCAN", "starting_structure": "a measured one from the Crystallography Open Database", "slab": {"atoms": 170, "thickness_A": 22.7, "surface_cell": {"a": 8.79, "b": 12.65, "gamma": 90.0}}}, "values": {"surface_energy_J_per_m2": 0.73, "ionisation_energy_eV": 7.64, "electron_affinity_eV": 2.58, "ionisation_energy_hse06_eV": 8.49, "electron_affinity_hse06_eV": 1.94, "gap_at_face_eV": 4.54, "filled_surface_states_above_valence_top_eV": 0.14, "empty_surface_states_below_conduction_bottom_eV": 0.38, "tensile_surface_stress_averaged_over_directions_N_per_m": 0.2, "outer_atoms_move_out_from_slab_middle_A": {"O": 0.15, "Sc": -0.39}}, "ground_state": {"method": "r²SCAN", "program": "dft", "energy_above_hull_meV_per_atom": 0, "magnetic_order": "none"}, "run_times": {"this_property": ["The learned potential PET-OMat, first guess at the structure, which DFT may not use (34 atoms): 15 s on 4 vCPUs (AMD EPYC).", "The learned potential PET-OMat, screening and relaxations of candidate slabs, 4 runs: from 2.3 min (at most 128 atoms, 1 face) to 13 min (at most 128 atoms, 8 faces) on 16 vCPUs, summing to 31 min.", "r²SCAN relaxation in a fixed cell, 6 runs (4 k-points, cell with vacuum): from 29 s (68 atoms, 9 steps) to 1.8 min (170 atoms, 7 steps) on 16 vCPUs (AMD EPYC), summing to 5.4 min.", "r²SCAN single point, 9 runs (cell with vacuum): from 10 s (68 atoms, 4 k-points) to 62 s (170 atoms, 6 k-points) on 16 vCPUs (AMD EPYC), summing to 4.0 min.", "r²SCAN single point, 3 runs (34 atoms, 36 k-points): 29 to 37 s each on 4 vCPUs (AMD EPYC), summing to 98 s.", "r²SCAN single point with band energies, 3 runs (cell with vacuum): from 38 s (102 atoms, 9 k-points, bands at 8 k-points) to 2.6 min (170 atoms, 6 k-points, bands at 14 k-points) on 16 vCPUs (AMD EPYC), summing to 4.2 min.", "r²SCAN single point with band energies (34 atoms, 16 k-points, bands at 1 k-point): 11 s on 4 vCPUs (AMD EPYC).", "HSE06 single point with band energies (34 atoms, 16 k-points, bands at 2 k-points): 29 s on 16 vCPUs (AMD EPYC).", "HSE06 single point, 3 runs (cell with vacuum): from 54 s (68 atoms, 4 k-points) to 1.7 min (102 atoms, 2 k-points) on 16 vCPUs (AMD EPYC), summing to 3.9 min.", "Together these used 13 vCPU-hours.", "These runs were for 3 cuts of its faces together."]}}